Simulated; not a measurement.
{"title": "Ligand's substitution by a radical, on α-cristobalite SiO₂(101) with 4.9 single silanols per nm²: first WF₆ binds at O–H and loses F as HF; and in this step the radical OH replaces the grafted group's F, which leaves as a radical", "sort": "ligand's substitution by a radical", "process": "Steps of this sort occur in a plasma's half-cycle of atomic layer deposition. These molecules and this surface are one of many combinations that were calculated for comparison, and need not be a working process.", "equation": "O–WF₅* + OH → O–WF₄(OH)* + F", "notation": "A star marks what is bound to the surface. The atoms before a grafted atom count the surface's hydrogens that its ligands have taken, and it may be bonded to more.", "surface": "α-cristobalite SiO₂(101) with 4.9 single silanols per nm², carrying the product of O–H* + WF₆ → O–WF₅* + HF. Its W atom is bonded to one O of the face's own", "molecules": ["WF₆, tungsten hexafluoride", "OH, hydroxyl radical"], "series": [{"series": "on α-cristobalite SiO₂(101) with 4.9 single silanols per nm²: first MF₆ binds at O–H and loses F as HF; and in this step the radical OH replaces the grafted group's F, which leaves as a radical", "what_changes": "the central atom M", "here": "W"}, {"series": "on α-cristobalite SiO₂(101) with 4.9 single silanols per nm²: first WF₆ binds at O–H and loses F as HF; and in this step the radical R replaces the grafted group's F, which leaves as a radical", "what_changes": "the radical R", "here": "OH"}], "method": {"slab": "The slab was cut from the bulk crystal, with two sheets of tetrahedra. Its lowest layers are held at the bulk's places, and their cut bonds are capped with H. Its top was annealed with the learned potential PET-MAD-S 1.6, and r²SCAN+rVV10 then chose among several forms. The cell has r²SCAN+rVV10's own lattice constants. For this record DFT relaxed all but the 40 held atoms of the slab's 117 (WSi₃₂H₁₅O₆₄F₅), in a periodic cell of 12.86 by 12.86 Å at 99° (1.63 nm²) that is 25 Å high. Any DFT that went into making the slab beforehand, as for its lattice constants, was done in our DFT code, another plane-wave PAW code.", "dft": "Plane-wave PAW DFT in VASP 6.6.1, with a cutoff of 500 eV, the Γ point alone, Gaussian smearing of 0.01 eV and a dipole correction. Each gas is one molecule in a box, at the same cutoff. The PAW datasets are VASP's F_GW_new, H_GW, O_GW_new, Si and W_sv_GW, whose projectors are applied in real space on slabs. Structures were converged on r²SCAN+rVV10's own forces, to 0.03 eV/Å unless a doubt says otherwise, by our optimiser, in which a learned potential only chooses the next point, or for some of this step's minima by a preconditioned L-BFGS on DFT's forces alone. Each energy is then a single point from a fresh start, with its total moment held at a whole number. Where a closed shell on a slab had orbitals that polarise easily, or a narrow gap, a start with opposed moments was tried too, and a triplet if that won, if the gap was narrow or, in r²SCAN+rVV10, if one atom had filled and empty levels close together. A molecule with a small gap was tried at other total moments. Other methods began from r²SCAN+rVV10's moments, and on a slab kept an open shell's total. The lowest state is given, and that search can miss a lower one. The values in HSE06-D3(BJ), rev-vdW-DF2 and RPBE are such single points on r²SCAN+rVV10's structures, and not those methods' own minima or saddles. RPBE has no dispersion term, so can put a state that dispersion binds, as it does a large adsorbed molecule, far too high. Short launches in RPBE start each run, seed its spins, and print the charges of r²SCAN+rVV10's orbitals, which they then hold still. Their energies and forces, of which VASP can warn, aren't used.", "search": "Paths were searched with the potential PET-MAD (PET-MAD-S 1.6, learned from r²SCAN without spin), with D3(BJ) added. From 3 choices of reacting atoms it relaxed 224 poses with the bonds half made, tried to climb from 37 of them to saddles, and drove the bonds from 52 other starts, and found 1 path. One of the lowest paths was then tried in DFT. A path, or another reaction altogether, may exist.", "zero_point_terms": "They are harmonic, from the vibrations of 9 atoms at and around the reacting bonds, with all the others held. Each is for r²SCAN+rVV10's own states, and needn't suit a method whose value is between others. DFT's are from central differences of 0.03 Å, which soften the turning of an X–H, so that a free H₂'s or HF's reads up to about 200i cm⁻¹. "}, "known_errors": ["This sort of step hasn't been checked against measurements. Where 17 of our saddles' energies from the gas were set against experiments, mostly for small molecules on silicon and metals, r²SCAN+rVV10 was off by 0.38 eV on average (70% of their mean size), and too low in 16. On the same structures the error was 0.30 eV (55%) in rev-vdW-DF2, 0.28 eV (51%) in RPBE. These checks, and any counts of repeated searches, are from calculations in our DFT code, another code. On our DFT code's structures for 81 cases, VASP's barriers and energies differed from that code's by a mean 0.016 eV in r²SCAN+rVV10 (1.4% of their mean size), by 0.009 eV or less in HSE06-D3(BJ) and RPBE (under 1%), and by 0.031 eV in rev-vdW-DF2 (3%). In the 38 quickest of 64 cases that were repeated whole, r²SCAN+rVV10's values differed by a median 0.013 eV (1%). But three of those searches ended with another path or site, and had values up to fourfold, or 1.5 eV, apart.", "In 97 random steps of this kind, searched with one potential, a second search with twice the tries found a path more than 0.1 eV lower, or one with no barrier, in 16, where barriers averaged 0.9 eV. Three slower ones hadn't ended, and neither search can find a mechanism that wasn't among its routes.", "In our DFT code, a finer k-mesh moved barriers and reaction energies by under 0.01 eV on average (under 1%), and by 0.17 eV at most.", "Energies are electronic ones, extrapolated to no smearing, with no zero-point, thermal or entropy terms and no spin–orbit coupling. They hold for this slab and coverage, and the slab's size wasn't varied for this case."], "reacting_bonds": {"where_the_product's_search_began": "at the grafted W", "bonds_to_form": ["W112–O118"], "bonds_to_break": ["W112–F114"]}, "outcome": "No path for this step was found, so the barrier is unknown. One search ended thus: “A self-consistent calculation didn't converge.” The product is the lowest that a separate search with the potential found, relaxed by DFT.", "values": [{"quantity": "barrier", "definition": "No path was found.", "eV": null}, {"quantity": "adsorption energy", "definition": "The energy of the adsorbed complex less that of the reactants apart. It's negative where the gas binds, before it reacts. Only places near the reacting sites were searched.", "eV": {"r²SCAN+rVV10": -0.47, "HSE06-D3(BJ)": -0.13, "rev-vdW-DF2": -0.5, "RPBE": 0.15}, "agreement": "The slab's 3 methods with dispersion agree on the sign, and span 0.37 eV, or 79% of r²SCAN+rVV10's value. RPBE, without dispersion, has the opposite sign to r²SCAN+rVV10.", "zero_point_term_to_add_eV": {"r²SCAN+rVV10": 0.12}}, {"quantity": "reaction energy", "definition": "The energy of the products apart less that of the reactants apart. It's negative where the step releases energy.", "eV": {"r²SCAN+rVV10": 0.7, "HSE06-D3(BJ)": 0.57, "rev-vdW-DF2": 0.75, "RPBE": 0.95}, "agreement": "The slab's 3 methods with dispersion agree on the sign, and span 0.18 eV, or 26% of r²SCAN+rVV10's value. RPBE, without dispersion, has the same sign as r²SCAN+rVV10.", "zero_point_term_to_add_eV": {"r²SCAN+rVV10": 0.08}}], "notes": ["HSE06-D3(BJ)'s exact exchange is on VASP's coarser grid (PRECFOCK = Fast). "], "states": {"about": "All of these are r²SCAN+rVV10's, unless a key names another method. An atom's number is its place in the cell, and a bonded neighbour is any atom within about 1.3 times the sum of the covalent radii, which at a saddle can be a mere contact. Energies count from the surface before the step, with any arriving gas far away. Stiff vibrations are the harmonic ones above 1300 cm⁻¹, of the atoms around the reacting bonds alone. An atom's moment is that within its Voronoi cell. A slab's gap and edges are those of the whole thin slab at its k-points, surface states and underside included, so they aren't the material's own. Where a molecule has no bound empty level, its LUMO is a state of its box. The dipole is the whole cell's, and is positive where its positive end is on top. Bader's charges are from VASP's smooth valence density, in basins that critic2 found, and in tests lay up to 0.23 e from those of our DFT code (about 6% of Si's, and 10% of H's). ", "in_order": [{"state": "the surface before the step", "is": "a minimum", "lengths_Å": {"W112–F114": 1.84}, "bonded_neighbours_Å": {"W112": "O105 1.83, F114 1.84, F116 1.84, F113 1.85, F115 1.86, F117 1.87", "F114": "W112 1.84"}, "bader_charges_e": {"W112": 3.39, "F114": -0.58}, "gap_eV": {"r²SCAN+rVV10": 3.35, "HSE06-D3(BJ)": 4.51}, "band_edges_from_the_vacuum_eV": {"r²SCAN+rVV10": {"highest_filled": -8.51, "lowest_empty": -5.16}, "HSE06-D3(BJ)": {"highest_filled": -9.41, "lowest_empty": -4.9}}, "dipole_e_Å": -0.3}, {"state": "the arriving gas", "is": "a molecule of HO", "stiff_vibrations_per_cm": [3693], "bonded_neighbours_Å": {"O118": "H119 0.97"}, "bader_charges_e": {"O118": -0.61}, "moments_muB": {"molecule": 1.0, "O118": 0.95}, "homo_lumo_gap_eV": {"r²SCAN+rVV10": 2.33, "HSE06-D3(BJ)": 4.09}}, {"state": "the adsorbed complex", "is": "a minimum off the path, the lowest that was found with the gas whole, which may lie at another site", "energy_eV": -0.47, "lengths_Å": {"O118–W112": 2.14, "O118–F116": 2.12}, "stiff_vibrations_per_cm": [3374], "bonded_neighbours_Å": {"W112": "O105 1.84, O118 2.14, F113 1.84, F117 1.85, F115 1.89, F116 1.92, F114 1.94", "F116": "W112 1.92", "O118": "H119 0.99, W112 2.14"}, "bader_charges_e": {"W112": 3.37, "F116": -0.55, "O118": -0.72, "sum over the atoms from the gas": -0.03}, "moments_muB": {"cell": 1.0, "O118": 0.77, "F116": 0.14}, "gap_eV": {"r²SCAN+rVV10": 1.92, "HSE06-D3(BJ)": 3.28}, "dipole_e_Å": -0.59}, {"state": "the surface after the step", "is": "a minimum", "lengths_Å": {"W112–O118": 1.81}, "stiff_vibrations_per_cm": [3161], "bonded_neighbours_Å": {"W112": "O118 1.81, O105 1.86, F116 1.84, F113 1.85, F117 1.88, F115 1.92", "O118": "H119 0.99, W112 1.81"}, "bader_charges_e": {"W112": 3.35, "O118": -1.14}, "gap_eV": {"r²SCAN+rVV10": 3.91, "HSE06-D3(BJ)": 5.1}, "band_edges_from_the_vacuum_eV": {"r²SCAN+rVV10": {"highest_filled": -8.63, "lowest_empty": -4.72}, "HSE06-D3(BJ)": {"highest_filled": -9.55, "lowest_empty": -4.45}}, "dipole_e_Å": -0.46}, {"state": "the leaving gas", "is": "an atom of F", "bonded_neighbours_Å": {"F114": "none"}, "bader_charges_e": {"F114": 0.0}, "moments_muB": {"molecule": 1.0, "F114": 1.0}}]}, "structures": {"about": "Positions in Å of the reacting groups and the atoms that hold them, with the vacuum along +z. The slab is periodic in its plane, so two bonded atoms may be printed a cell apart. The minima and saddles are r²SCAN+rVV10's.", "the surface before the step": "O105 4.89 11.70 14.24; W112 4.40 11.67 16.00; F113 3.85 11.78 17.77; F114 5.59 10.34 16.43; F115 3.09 10.38 15.75; F116 5.65 12.97 16.41; F117 3.11 12.98 15.64", "the surface after the step": "O105 5.03 11.70 14.24; W112 5.03 10.93 15.92; F113 4.80 10.19 17.61; F115 3.73 9.66 15.30; F116 6.08 12.26 16.65; F117 3.51 11.97 16.29; O118 6.41 9.82 15.53; H119 7.08 9.26 15.06"}, "run_times": ["search for the lowest product with the learned potential PET-MAD and D3(BJ), 2 runs (119 atoms): 458 to 514 s each on 16 vCPUs (AMD EPYC, Intel Xeon).", "first guesses at the step's saddles with the learned potential PET-MAD and D3(BJ) (119 atoms): 653 s on 16 vCPUs (AMD EPYC).", "relaxations with a learned potential, and not DFT (117 atoms): 47 s on one shared H100.", "checks of the proposed structures with the learned potential PET-MAD and D3(BJ) (119 atoms): 50 s on 8 vCPUs (AMD EPYC).", "r²SCAN+rVV10 relaxation in VASP, with the learned potential PET-MAD choosing the steps (112 atoms): 765 s on 16 vCPUs (AMD EPYC).", "r²SCAN+rVV10 single point in VASP, after a rough start in RPBE, 16 runs (112 to 119 atoms): 232 to 1,384 s each on 32 vCPUs (AMD EPYC, Intel Xeon).", "r²SCAN+rVV10 relaxation of a molecule in VASP, with the learned potential PET-MAD choosing the steps, 3 runs (1 to 7 atoms): 233 to 1,359 s each on 8 vCPUs (AMD EPYC).", "r²SCAN+rVV10 single point of a molecule in VASP, after a rough start in RPBE, 3 runs (1 to 7 atoms): 162 to 575 s each on 8 vCPUs (AMD EPYC).", "r²SCAN+rVV10 relaxation in VASP, with the learned potential PET-MAD choosing the steps, 12 runs (117 to 119 atoms): 332 to 15,739 s each on 32 vCPUs (AMD EPYC, Intel Xeon).", "search for the step's paths with the learned potential PET-MAD and D3(BJ) (119 atoms): 11,513 s on 16 vCPUs (AMD EPYC).", "r²SCAN+rVV10 search for saddles and their ends in VASP, with the learned potential PET-MAD choosing the steps, 2 runs (119 atoms): 84,085 to 86,437 s each on 32 vCPUs (AMD EPYC).", "rev-vdW-DF2 single point of a molecule in VASP, after a rough start in RPBE, 2 runs (1 to 2 atoms): 171 to 182 s each on 8 vCPUs (AMD EPYC).", "RPBE single point of a molecule in VASP, after a rough start in RPBE, 2 runs (1 to 2 atoms): 95 to 96 s each on 8 vCPUs (AMD EPYC).", "HSE06-D3(BJ) single point of a molecule in VASP, after a rough start in RPBE, 2 runs (1 to 2 atoms): 66 to 84 s each on 8 vCPUs (AMD EPYC).", "rev-vdW-DF2 single point in VASP, after a rough start in RPBE, 5 runs (117 to 119 atoms): 353 to 557 s each on 16 vCPUs (AMD EPYC, Intel Xeon).", "RPBE single point in VASP, after a rough start in RPBE, 5 runs (117 to 119 atoms): 206 to 437 s each on 16 vCPUs (AMD EPYC, Intel Xeon).", "HSE06-D3(BJ) single point in VASP, after a rough start in RPBE, 5 runs (117 to 119 atoms): 330 to 1,091 s each on 32 vCPUs (AMD EPYC, Intel Xeon).", "r²SCAN+rVV10 force constants by finite differences in VASP, 5 runs (117 to 119 atoms): 2,483 to 10,492 s each on 32 vCPUs (AMD EPYC).", "r²SCAN+rVV10 force constants by finite differences in VASP, 2 runs (1 to 2 atoms): 535 to 963 s each on 8 vCPUs (AMD EPYC, Intel Xeon).", "r²SCAN+rVV10 relaxation in VASP, by a preconditioned L-BFGS, 3 runs (118 atoms): 1,338 to 6,386 s each on 32 vCPUs (AMD EPYC)."]}